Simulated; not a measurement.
{"formula": "Ho(TeO3)Cl", "space_group": "Pnma", "property": "electric field gradients and quadrupole couplings", "method": {"name": "r²SCAN", "program": "our DFT code", "known_error": "In our tests on 74 crystals, 83 quadrupole couplings of various elements lay typically 10% from the measured ones, and within 25% four times in five, though small ones can be far off."}, "notes": ["The gradients are for atoms at rest. Vzz is the tensor's principal value of largest size. A coupling is the size of eQVzz/h, for the isotope's tabulated quadrupole moment Q (Stone, IAEA, INDC(NDS)-0833, 2021). A site's number counts its element's sites in the structure's order.", "Spin–orbit coupling is left out, which can move the gradients at and beside Te. In our tests it moved some heavy elements' by next to nothing, and Bi's in Bi₂Se₃ by over half.", "Any hyperfine field from the 4f moments of Ho is left out.", "The remaining notes are on the crystal's structure and ground state.", "Ho is calculated as trivalent, with its 4f electrons held in the core, so their moment and levels are left out. Its PAW file is pslibrary's, regenerated with an added f projector that was set by agreement with VASP.", "The gap in r²SCAN is usually too narrow, but the 4f levels that are left out, above all Pr's and Tb's, can really lie inside a wide gap, and make the real one narrower still.", "The ground state's values with spin–orbit coupling are our DFT code's without it, plus the changes that VASP finds in r²SCAN, since our DFT code can't add it with our PAW files that hold 4f electrons in the core."], "structure": {"cell": {"a": 7.381, "b": 6.936, "c": 9.04}, "sites": [["Ho", "4c", 0.0914, 0.25, 0.0362], ["Te", "4c", 0.1857, 0.25, 0.6306], ["Cl", "4c", 0.4239, 0.25, 0.1904], ["O", "4c", 0.2407, 0.25, 0.8299], ["O", "8d", 0.143, 0.5663, 0.0667]], "relaxed_in": "r²SCAN", "starting_structure": "a measured one from the Crystallography Open Database"}, "values": {"sites": {"Ho": {"Vzz_1e21_V_per_m2": null}, "Te": {"Vzz_1e21_V_per_m2": -46.8, "asymmetry": 0.29}, "Cl": {"Vzz_1e21_V_per_m2": 4.27, "asymmetry": 0.1, "Vzz_axis": "at 15° to its shortest bond (to Ho)", "isotope": "35Cl", "quadrupole_coupling_size_MHz": 8.43, "highest_NQR_line_MHz": 4.22}, "O1": {"Vzz_1e21_V_per_m2": 10.0, "asymmetry": 0.12, "isotope": "17O", "quadrupole_coupling_size_MHz": 6.2, "highest_NQR_line_MHz": 1.85}, "O2": {"Vzz_1e21_V_per_m2": 9.88, "asymmetry": 0.08, "isotope": "17O", "quadrupole_coupling_size_MHz": 6.12, "highest_NQR_line_MHz": 1.83}}}, "ground_state": {"method": "r²SCAN", "program": "our DFT code", "energy_above_hull_meV_per_atom": 0, "magnetic_order_without_4f_moments": "none"}, "notes_on_the_results": {"notes": ["In 10²¹ V/m², Vzz comes out as −19.1 (asymmetry 0.32) at Ho. That isn't given as a value, since the 4f electrons are frozen as a round shell, which leaves out their own gradient.", "Among the atoms of Cl, Vzz lies along 2 different directions.", "By Löwdin's projections, Cl's p orbital along the axis of Vzz holds 1.79 electrons, and the two across it 1.89 each on average. These counts move charge from anions to cations, so they compare only between sites with like neighbours, and to about 0.03 electron. In our tests an imbalance of under 0.2 electron followed the gradient poorly."]}, "run_times": {"this_property": ["Our DFT code, r²SCAN single point with electric field gradients (24 atoms, 96 k-points): 11 s on 16 vCPUs (AMD EPYC).", "Our DFT code, r²SCAN single point (24 atoms, 96 k-points): 15 s on 16 vCPUs (AMD EPYC).", "Together these used 6.9 vCPU-minutes."]}}